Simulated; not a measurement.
{"formula": "Ba4TaAs4", "space_group": "P4_2/nmc", "property": "band gap", "method": {"name": "HSE06, without phonons or spin–orbit coupling", "program": "dft", "known_error": "In our tests HSE06 and r²SCAN disagreed on which magnets are half-metals, as on Co₂MnSi and Co₂FeSi, and we have no test of one spin's gap against measurement."}, "notes": ["HSE06 exaggerates a metal's splitting of the spins, and can make a half-metal of one that really has no such gap, or no moments.", "An atomic sphere holds only a third to three quarters of a 4d or 5d ion's spin.", "The remaining notes are on the crystal's structure and ground state.", "r²SCAN+rVV10 can give a metal moments that are too large, or that the real one lacks, and can choose the wrong order."], "values": {"band_gap_eV": 0.0, "gap_of_one_spin_eV": 1.59, "sizes_of_the_largest_moments_within_atomic_spheres_μB": {"Ta": 0.14}}, "structure": {"origin_choice": 2, "cell": {"a": 9.438, "c": 6.907}, "sites": [["Ba", "8g", 0.25, 0.0299, 0.572], ["Ta", "2a", 0.75, 0.25, 0.75], ["As", "8g", 0.25, 0.5308, 0.0507]], "relaxed_in": "r²SCAN+rVV10", "starting_structure": "a calculated one from the Alexandria database"}, "ground_state": {"method": "r²SCAN+rVV10", "program": "dft", "energy_above_hull_meV_per_atom": 56, "band_gap_eV": 0.0, "band_gap_with_spin_orbit_eV": 0.0, "magnetic_order": "ferromagnetic"}, "notes_on_the_results": {"notes": ["The valence and conduction bands overlap, by at least 0.11 eV.", "It is a half-metal in HSE06: the minority spin has a gap of 1.59 eV, with the Fermi level about 1.5 eV above the gap's lower edge.", "In r²SCAN+rVV10 it isn't a half-metal.", "The remaining notes are on the crystal's structure and ground state.", "Another structure of this formula, one built by analogy with a form of Ba₄TiAs₄, in space group P-43n, lies 9 meV per atom below the crystal."]}, "run_times": {"this_property": ["HSE06 single point with band energies (18 atoms, 36 k-points, bands at 8 k-points, spin-polarised): 2.5 min on 32 vCPUs (Intel Xeon)."]}}